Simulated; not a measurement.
{"material": "amorphous Ti₅₀Al₅₀", "nominal_atomic_percent": {"Al": 50, "Ti": 50}, "how_its_cells_were_made": "The learned potential PET-MAD-S 1.6 cooled 6 melts of about 100 atoms (starting temperature 1900 to 2400 K) at 61 to 230 K/ps, with its pressure corrected to DFT's, to 45% of their starting temperature, and then to 300 K in a few ps. VASP, in r²SCAN at one k-point, without spin, then relaxed each glass's atoms and volume at 0 K. So fast a quench leaves more disorder than a real glass has, and the composition may really crystallise or unmix.", "cell": "Number 6 of 6. One cell's values scatter about the glass's.", "atoms_in_the_cell": {"Al": 50, "Ti": 50}, "structure": {"method": "A learned potential's quench, relaxed in r²SCAN by VASP.", "cubic_cell_side_angstrom": 11.838, "positions_angstrom": {"Al": [[8.92, 7.67, 2.86], [8.84, 8.46, 0.35], [1.6, 5.59, 2.53], [2.61, 11.43, 9.75], [0.9, 1.35, 2.11], [1.62, 6.51, 11.79], [9.1, 6.76, 5.42], [5.14, 2.22, 0.8], [3.27, 7.17, 6.12], [10.78, 9.49, 1.81], [6.55, 1.85, 5.42], [6.92, 1.92, 9.83], [11.47, 5.81, 10.41], [9.27, 9.38, 9.66], [0.71, 2.16, 4.87], [7.45, 0.88, 3.19], [2.78, 9.53, 7.86], [9.93, 4.29, 0.07], [3.42, 1.97, 8.67], [10.16, 11.36, 7.78], [10.98, 0.02, 5.32], [8.23, 1.7, 7.46], [1.45, 3.1, 7.46], [2.12, 4.58, 9.97], [11.64, 3.15, 9.86], [8.67, 6.19, 7.82], [9.4, 1.18, 9.79], [0.21, 6.98, 6.14], [5.46, 4.27, 5.43], [6.55, 7.51, 11.1], [4.12, 9.71, 0.24], [8.91, 2.75, 1.91], [10.81, 4.33, 5.42], [3.22, 0.37, 1.28], [3.57, 7.39, 1.76], [8.11, 5.98, 1.21], [7.46, 8.94, 4.7], [2.73, 0.49, 4.19], [2.29, 8.8, 10.56], [4.53, 7.35, 8.35], [11.29, 6.33, 3.81], [6.96, 10.31, 11.42], [4.85, 1.56, 3.39], [6.45, 5.41, 9.08], [0.15, 0.6, 9.69], [3.01, 10.01, 5.38], [5.57, 5.79, 1.22], [7.1, 8.23, 8.67], [4.67, 11.82, 7.48], [1.32, 8.71, 1.4]], "Ti": [[5.61, 9.37, 6.77], [10.49, 9.06, 4.52], [10.23, 0.25, 2.51], [6.46, 3.7, 2.79], [8.16, 4.13, 6.21], [8.91, 6.4, 10.44], [3.74, 4.81, 7.7], [7.27, 11.12, 8.69], [3.98, 5.66, 3.81], [5.64, 11.25, 1.82], [1.7, 7.92, 3.98], [2.69, 3.21, 3.07], [0.36, 9.62, 6.43], [8.15, 10.35, 2.3], [3.39, 4.47, 0.73], [0.34, 9.88, 9.06], [8.96, 4.86, 3.54], [3.3, 9.97, 2.75], [0.78, 3.89, 0.56], [5.56, 11.1, 4.68], [8.31, 11.41, 5.59], [5.8, 2.96, 7.75], [11.01, 6.55, 1.22], [4.07, 6.57, 10.84], [4.88, 8.35, 4.26], [3.57, 2.37, 5.87], [6.2, 8.5, 1.8], [1.73, 4.87, 5.29], [4.95, 0.42, 10.66], [7.8, 0.93, 0.35], [11.42, 4.99, 7.91], [6.65, 6.31, 3.68], [8.98, 3.83, 9.19], [9.9, 11.05, 11.59], [2.24, 2.0, 11.28], [11.35, 3.72, 2.76], [1.47, 0.26, 7.03], [6.35, 6.63, 6.38], [7.19, 3.96, 11.56], [10.8, 2.26, 7.29], [10.84, 7.63, 8.4], [4.67, 3.72, 10.3], [9.4, 2.24, 4.56], [10.87, 1.72, 0.2], [1.62, 7.05, 8.57], [11.4, 8.48, 11.11], [0.81, 10.58, 3.65], [4.89, 9.7, 9.57], [9.02, 9.05, 6.96], [0.82, 11.12, 0.21]]}}, "density": {"method": "The volume that VASP's r²SCAN gave after the learned potential's quench.", "known_error": "Against 31 measured amorphous metals it was 3% high on average, and its root-mean-square error in a change was 9%.", "g_per_cm3": 3.75}, "resistivity": {"method": "Calculated by the Kubo–Greenwood formula, in r²SCAN without spin, by our plane-wave PAW DFT code, at 500 eV on a shifted 3×3×3 mesh. The formula's delta function is broadened to a half-width of 0.1 eV at 1/e of its height. The conductivity is averaged over the axes. The structure is VASP's relaxed one, with no thermal motion, so the temperature enters only by the Fermi function. Spin–orbit coupling, localisation beyond the cell, and a real sample's impurities, voids and surfaces are left out.", "known_error": "It narrowly missed our bar on 93 measured amorphous metals with under 40% of Mn, Fe and Co. It was about 10% low on average, and the root-mean-square error of the logarithm was 26% (32% among films), against 53% for one constant. By a split made afterwards, the 71 that are based on transition metals give 21% against 28%, with 83% of clearly different pairs in the right order, where our bar is 85%. All ten that measure over 300 µΩ cm came out at 0.4 to 0.7 of that. Only one of the 93 held nitrogen, and none was a boride or phosphide of an early transition metal.", "cautions": ["Some of these results are doubtful; see the notes after them."], "at_300_k_microohm_cm": 207.0, "at_other_broadenings_microohm_cm": {"0.05 eV": 225.0, "0.2 eV": 200.0, "0.4 eV": 192.0}, "notes_on_the_results": {"cautions": ["In this cell, the program found no broadening at which the conductivity is level at 300 K.", "The ten checked alloys that were calculated at over 200 µΩ cm came out at 0.5 to 1.4 of their measured values, and mostly too low."]}}, "density_of_states": {"method": "Our sums over the same levels, in r²SCAN without spin, by our plane-wave PAW DFT code, each broadened by exp(−x²/s²) with s = 0.15 eV, and counting both spins.", "known_error": "It wasn't checked against measurements. A measured Sommerfeld coefficient is larger than the bare one, by the electrons' coupling to vibrations and spins.", "at_the_fermi_level_per_ev_and_atom": 0.77}, "run_times": ["r²SCAN ground state and Kubo–Greenwood sums in our DFT code (100 atoms): 139 s on 16 vCPUs (AMD EPYC)."]}